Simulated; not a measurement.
{"formula": "Rb2Bi(ClO4)5", "space_group": "P-1", "property": "orbital make-up of the electronic states", "method": {"name": "r²SCAN, with Löwdin's projections of the states", "program": "our DFT code", "known_error": "In our tests on 61 crystals, our DFT code and VASP agreed within 0.05 eV on a centre and 1 point on a share nine times in ten, but another choice of orbitals often changes a share by 10 to 60% of itself, and typically moves a centre by 0.1 eV, or by 0.3 for an early metal's d and 0.7 for a metal's p."}, "notes": ["Our DFT code projects the states on free atoms' orbitals, made orthogonal by Löwdin's method, and our own script averages over energy, so counts and shares are approximate.", "A shell's centre is the mean energy of the middle 80% of its filled states, over all its element's atoms, and its marks are the means around their 10% and 90% points. Its count includes its share of the bonds, so a formally empty shell has one too.", "Energies are from the valence-band top, and states are counted down to −12 eV, or −17 for Rb 4p and Bi 6s. A shell may have gaps between its marks, so its centre is a mean and needn't be a level. Weight in a distant band can pull a mark far out, and the centre too.", "The shares of the highest filled and the lowest empty state are means over any states that are degenerate with them. Those within 0.3 eV can differ, since a flatter band nearby can outweigh that state.", "The rest of the states lies in shells that aren't named, such as most elements' outer s, or in no orbital, as between the atoms. Most metals' empty p shells aren't projected on, so their neighbours' counts and shares take in part of that weight.", "These states are calculated without spin–orbit coupling, which would split Bi 6p and Rb 4p.", "The remaining notes are on the crystal's structure and ground state.", "With spin–orbit coupling a gap in r²SCAN is usually too narrow, so it needn't be nearer the real one than the gap without."], "caution": "Some of these results are doubtful; see the notes after them.", "structure": {"cell": {"a": 8.044, "b": 10.397, "c": 11.652, "alpha": 94.92, "beta": 110.3, "gamma": 104.35}, "sites": [["Rb", "2i", 0.0674, 0.3861, 0.2912], ["Rb", "2i", 0.408, 0.0344, 0.2646], ["Bi", "2i", 0.244, 0.2808, 0.7812], ["Cl", "2i", 0.0502, 0.7067, 0.0834], ["Cl", "2i", 0.1304, 0.8015, 0.4545], ["Cl", "2i", 0.2079, 0.9668, 0.8701], ["Cl", "2i", 0.4058, 0.3043, 0.5649], ["Cl", "2i", 0.487, 0.3969, 0.1417], ["O", "2i", -0.0025, 0.1894, 0.8439], ["O", "2i", 0.0133, 0.1294, 0.5987], ["O", "2i", 0.0171, 0.9176, 0.7874], ["O", "2i", 0.0285, 0.2868, 0.0452], ["O", "2i", 0.0324, 0.4224, 0.8924], ["O", "2i", 0.0581, 0.6679, 0.3749], ["O", "2i", 0.152, 0.7914, 0.5801], ["O", "2i", 0.2297, 0.0179, 0.9934], ["O", "2i", 0.2476, 0.7424, 0.1294], ["O", "2i", 0.285, 0.3831, 0.5811], ["O", "2i", 0.3018, 0.877, 0.4496], ["O", "2i", 0.3036, 0.0825, 0.8204], ["O", "2i", 0.3029, 0.8678, 0.8665], ["O", "2i", 0.3118, 0.5605, 0.8185], ["O", "2i", 0.3246, 0.2237, 0.4422], ["O", "2i", 0.4059, 0.3186, 0.0153], ["O", "2i", 0.4142, 0.2138, 0.6577], ["O", "2i", 0.4129, 0.6096, 0.4102], ["O", "2i", 0.4307, 0.3157, 0.2224], ["O", "2i", 0.4279, 0.5183, 0.1433]], "relaxed_in": "r²SCAN", "starting_structure": "a calculated one from the Materials Project"}, "values": {"filled_shells": {"Rb 4p": {"electrons_per_atom": 6.0, "centre_eV": -7.73, "lower_mark_eV": -8.0, "upper_mark_eV": -6.9}, "Bi 6s": {"electrons_per_atom": 1.9, "centre_eV": -8.21, "lower_mark_eV": -11.5, "upper_mark_eV": -1.7}, "Bi 6p": {"electrons_per_atom": 1.2, "centre_eV": -5.12, "lower_mark_eV": -10.2, "upper_mark_eV": -1.4}, "Cl 3p": {"electrons_per_atom": 1.4, "centre_eV": -7.16, "lower_mark_eV": -8.0, "upper_mark_eV": -5.5}, "O 2p": {"electrons_per_atom": 4.7, "centre_eV": -2.7, "lower_mark_eV": -7.4, "upper_mark_eV": -0.2}}, "shares_within_0.3_eV_of_the_valence_band_top_percent": {"O 2p": 99, "the rest": 1}, "shares_within_0.3_eV_of_the_conduction_band_bottom_percent": {"Bi 6p": 63, "O 2p": 16, "Cl 3p": 6, "the rest": 15}, "shares_of_the_highest_filled_state_percent": {"O 2p": 99, "the rest": 1}, "shares_of_the_lowest_empty_state_percent": {"Bi 6p": 63, "O 2p": 15, "Cl 3p": 6, "the rest": 16}}, "ground_state": {"method": "r²SCAN", "program": "our DFT code", "energy_above_hull_meV_per_atom": 132, "magnetic_order": "none"}, "notes_on_the_results": {"notes": ["What a shell has below the lowest energy that is counted, as in the 2s bands of N, O and F, is left out, so its count can be short. That limit may run through a band here, so the marks and centres of Bi 6p may depend on it.", "The highest energy at which Rb 4p holds most of the states is −7.64 eV, with no empty range between that and the next filled states.", "The remaining notes are on the crystal's structure and ground state.", "The ground state's band edges weren't searched for again with spin–orbit coupling, so its gap with that may be too wide.", "Without spin–orbit coupling, a wide gap in r²SCAN of an oxide of Bi is typically within about 10% of the measured edge of absorption."]}, "run_times": {"this_property": ["Our DFT code, r²SCAN single point with density of states (56 atoms, 36 k-points, 288-point k-mesh for the density of states): 7.5 min on 16 vCPUs (AMD EPYC)."]}}